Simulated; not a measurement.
{"formula": "K4Pu3TiTe8", "space_group": "R-3m", "property": "orbital make-up of the electronic states", "method": {"name": "r²SCAN+rVV10, with Löwdin's projections of the states", "program": "our DFT code", "known_error": "In our tests on 61 crystals, our DFT code and VASP agreed within 0.05 eV on a centre and 1 point on a share nine times in ten, but another choice of orbitals often changes a share by 10 to 60% of itself, and typically moves a centre by 0.1 eV, or by 0.3 for an early metal's d and 0.7 for a metal's p."}, "notes": ["Our DFT code projects the states on free atoms' orbitals, made orthogonal by Löwdin's method, and our own script averages over energy, so counts and shares are approximate.", "A shell's centre is the mean energy of the middle 80% of its filled states, over all its element's atoms, and its marks are the means around their 10% and 90% points. Its count includes its share of the bonds, so a formally empty shell has one too.", "Energies are from the valence-band top, and states are counted down to −12 eV, or −17 for K 3p, Pu 6d, Ti 3d, Te 5s and Te 5p. A shell may have gaps between its marks, so its centre is a mean and needn't be a level. Weight in a distant band can pull a mark far out, and the centre too.", "In reality the 5f states of Pu are much changed by spin–orbit coupling and by correlation, which are left out, so their figures are only a rough guide.", "The shares of the highest filled and the lowest empty state are means over any states that are degenerate with them. Those within 0.3 eV can differ, since a flatter band nearby can outweigh that state.", "The rest of the states lies in shells that aren't named, such as most elements' outer s, or in no orbital, as between the atoms. Most metals' empty p shells aren't projected on, so their neighbours' counts and shares take in part of that weight.", "The d shell of Pu is wide enough to take in part of the neighbours' states, so its weight in the filled states can be too high.", "These states are calculated without spin–orbit coupling, which would split Te 5p.", "The remaining notes are on the crystal's structure and ground state.", "A partly filled 5f shell has several states in r²SCAN, and a calculation can end in one that is up to 0.1 eV per atom above the lowest, with another gap and another ranking of the magnetic orders.", "Spin–orbit coupling, which is left out, splits the 5f bands of plutonium, and may change the band gap markedly.", "Without a U, the gap in r²SCAN+rVV10 of a compound with moments on an open d shell can be several times too narrow.", "r²SCAN+rVV10 can choose the wrong magnetic order, or give one to a crystal that really has none."], "caution": "The crystal's structure or ground state is in some doubt; see the notes after the results.", "values": {"filled_shells": {"K 3p": {"electrons_per_atom": 6.0, "centre_eV": -14.34, "lower_mark_eV": -14.7, "upper_mark_eV": -14.2}, "Pu 6d": {"electrons_per_atom": 2.1, "centre_eV": null, "lower_mark_eV": null, "upper_mark_eV": -1.6}, "Pu 5f": {"electrons_per_atom": 5.4, "centre_eV": -0.87, "lower_mark_eV": -1.9, "upper_mark_eV": -0.3}, "Ti 3d": {"electrons_per_atom": 2.6, "centre_eV": -1.65, "lower_mark_eV": -3.7, "upper_mark_eV": -0.1}, "Te 5s": {"electrons_per_atom": 1.7, "centre_eV": -10.62, "lower_mark_eV": -11.0, "upper_mark_eV": -10.0}, "Te 5p": {"electrons_per_atom": 4.7, "centre_eV": -2.22, "lower_mark_eV": -3.4, "upper_mark_eV": -1.2}}, "shares_within_0.3_eV_of_the_valence_band_top_percent": {"Pu 5f": 70, "Ti 3d": 22, "Te 5p": 6, "Pu 6d": 1, "the rest": 1}, "shares_within_0.3_eV_of_the_conduction_band_bottom_percent": {"Pu 5f": 67, "Ti 3d": 21, "Te 5p": 6, "Pu 6d": 4, "the rest": 2}, "shares_of_the_highest_filled_state_percent": {"Ti 3d": 55, "Pu 5f": 29, "Te 5p": 15, "the rest": 1}, "shares_of_the_lowest_empty_state_percent": {"Ti 3d": 71, "Pu 6d": 17, "Te 5p": 6, "Te 5s": 1, "the rest": 6}, "other_spins_edge_below_the_valence_band_top_eV": 0.69, "other_spins_edge_above_the_conduction_band_bottom_eV": 0.67, "top_and_bottom_have_opposite_spins": false}, "structure": {"cell": {"a": 8.959, "c": 24.188}, "sites": [["K", "3a", 0, 0, 0], ["K", "9e", 0.5, 0, 0], ["Pu", "9d", 0.5, 0, 0.5], ["Ti", "3b", 0, 0, 0.5], ["Te", "6c", 0, 0, 0.2395], ["Te", "18h", 0.1563, 0.8437, 0.5684]], "relaxed_in": "r²SCAN+rVV10", "starting_structure": "a calculated one from the Alexandria database"}, "ground_state": {"method": "r²SCAN+rVV10", "program": "our DFT code", "energy_above_hull_meV_per_atom": 16, "magnetic_order": "ferromagnetic", "kind_of_order_is_decided_in_this_method": false}, "notes_on_the_results": {"notes": ["Part of Pu 6d lies far down, among the s bands, which pull its lower mark down to −10.7 eV, and can pull its centre too, which comes out at −3.76 eV, so neither is given as a value.", "The highest energy at which K 3p holds most of the states is −14.15 eV, and the next band begins 2.65 eV above that.", "The remaining notes are on the crystal's structure and ground state.", "The ground state's moments on plutonium are the spins alone, without the orbital moments that spin–orbit coupling brings. The real moments on plutonium, and their order, may be quite different, or they may vanish.", "The magnetic order is undecided, since an order that lay near or below parallel spins in rougher runs has no final run on this structure.", "A distortion to a lower symmetry shifts atoms by up to 0.01 Å, which is averaged out in the structure that is given."]}, "run_times": {"this_property": ["Our DFT code, r²SCAN+rVV10 single point with density of states (16 atoms, 4×4×4 k-mesh, 8×8×8 k-mesh for the density of states, spin-polarised): 3.0 min on 16 vCPUs (AMD EPYC)."]}}